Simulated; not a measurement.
{"formula": "BaTiO3", "space_group": "Pm-3m", "property": "electric field gradients and quadrupole couplings", "method": {"name": "r²SCAN", "program": "dft", "known_error": "In our tests on 74 crystals, 83 quadrupole couplings of various elements lay typically 10% from the measured ones, and within 25% four times in five, though small ones can be far off."}, "notes": ["The gradients are for atoms at rest. Vzz is the tensor's principal value of largest size. A coupling is the size of eQVzz/h, for the isotope's tabulated quadrupole moment Q (Stone, IAEA, INDC(NDS)-0833, 2021).", "The remaining notes are on the crystal's structure and ground state.", "A measured crystal that otherwise matches it is reported with a distortion to a lower symmetry, which the calculated one lacks.", "The crystal lies 9 meV per atom above another structure of this formula, a measured one (COD 9016624) in space group R3m.", "A real form can lie above another if it is made at high pressure or temperature. DFT can also misrank two forms, as r²SCAN puts rutile above anatase, and hcp Co above bcc.", "The gap in r²SCAN is typically 20 to 30% too narrow, by our tests."], "values": {"sites": {"Ba": {"Vzz_1e21_V_per_m2": 0.0}, "Ti": {"Vzz_1e21_V_per_m2": 0.0}, "O": {"Vzz_1e21_V_per_m2": 2.92, "asymmetry": 0.0, "Vzz_axis": "along ⟨100⟩ (towards a neighbouring Ti)", "isotope": "17O", "quadrupole_coupling_size_MHz": 1.81, "highest_NQR_line_MHz": 0.542}}}, "structure": {"cell": {"a": 3.994}, "sites": [["Ba", "1a", 0, 0, 0], ["Ti", "1b", 0.5, 0.5, 0.5], ["O", "3c", 0, 0.5, 0.5]], "relaxed_in": "r²SCAN", "starting_structure": "a guess, made by putting other elements into a known structure and scaling its cell"}, "measured": ["The measured quadrupole coupling of its Ba atoms is 2.8 MHz, for ¹³⁷Ba, at room temperature, for the crystal whose published structure has space group P4mm (quoted by Veerapandiyan et al., arXiv:2111.11179, 2021)."], "ground_state": {"method": "r²SCAN", "program": "dft", "energy_above_hull_meV_per_atom": 9, "magnetic_order": "none"}, "notes_on_the_results": {"notes": ["Among the atoms of O, Vzz lies along 3 different directions.", "By Löwdin's projections, O's p orbital along the axis of Vzz holds 1.61 electrons, and the two across it 1.67 each on average. These counts move charge from anions to cations, so they compare only between sites with like neighbours, and to about 0.03 electron. In our tests an imbalance of under 0.2 electron followed the gradient poorly.", "The remaining notes are on the crystal's structure and ground state.", "The crystal's relaxation began in space group Pnma with 20 atoms in the primitive cell, and ended within 0.03 Å of the higher symmetry of space group Pm-3m."]}, "run_times": {"this_property": ["r²SCAN single point with electric field gradients (5 atoms, 686 k-points): 4 s on 4 vCPUs (AMD EPYC).", "r²SCAN single point (5 atoms, 686 k-points): 4 s on 4 vCPUs (AMD EPYC).", "Together these used 32 vCPU-seconds."]}}